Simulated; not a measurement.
{"formula": "C6H16Br4Cu2N2", "space_group": "P2_1/c", "property": "refractive index and optical absorption", "method": {"name": "r²SCAN+rVV10 by independent particles, moved to HSE06's gap, without excitons, local fields, phonons or spin–orbit coupling", "program": "dft", "known_error": "In our tests on 54 crystals with direct gaps over 1.2 eV, it missed the refractive index measured below the gap by 3% on average, while Abbe numbers were about a quarter too high, and absorption near the edge was often only half the measured."}, "notes": ["Local fields would lower the index and the absorption most for light polarised perpendicular to its layers. In our tests on four layered semiconductors, that index less the one within the layers was 0.2 to 0.6 too high, so a large birefringence may be half the real one, and a small one many times too small or of the wrong sign.", "The onsets share the error of HSE06's gap. In our tests on 80 compounds of Cu or Ag, HSE06 missed the measured gap by 0.35 eV on average, and was usually too narrow.", "The remaining notes are on the crystal's structure and ground state.", "r²SCAN binds monovalent Cu in halides too weakly against divalent Cu and the metal, by 0.3 to 0.5 eV for each Cu atom in our tests against measurement. So it makes the real CuCl, CuBr and CuI unstable, and halides with less Cu too stable.", "r²SCAN+rVV10 puts Cu's and Ag's filled d levels too high, so such a compound's gap is typically 0.6 to 1.1 eV too narrow, and can close."], "structure": {"cell": {"a": 8, "b": 7.673, "c": 11.877, "beta": 117.08}, "sites": [["N", "4e", 0.1717, 0.0918, 0.0377], ["H", "4e", 0.0127, 0.5996, 0.6546], ["H", "4e", 0.0571, 0.7481, 0.4871], ["H", "4e", 0.1089, 0.2109, 0.173], ["H", "4e", 0.1666, 0.6109, 0.2813], ["H", "4e", 0.2422, 0.2003, 0.0295], ["H", "4e", 0.2706, 0.0091, 0.1041], ["H", "4e", 0.3124, 0.0601, 0.8716], ["H", "4e", 0.3254, 0.6484, 0.4413], ["Cu", "4e", 0.4986, 0.5164, 0.1148], ["C", "4e", 0.0324, 0.1505, 0.0803], ["C", "4e", 0.0812, 0.0025, 0.9116], ["C", "4e", 0.231, 0.5523, 0.375], ["Br", "4e", 0.2198, 0.0418, 0.4166], ["Br", "4e", 0.4543, 0.7186, 0.7242]], "relaxed_in": "r²SCAN+rVV10", "starting_structure": "a measured one from the Crystallography Open Database"}, "values": {"refractive_index_at_long_wavelengths": 1.79, "electronic_permittivity": 3.19, "refractive_index_at_589_nm": 1.82, "refractive_index_at_589_nm_by_polarisation": {"nearly perpendicular to the bc plane": 1.79, "at 9° from c": 1.83, "along b": 1.84}, "birefringence_at_long_wavelengths": 0.044, "birefringence_at_589_nm": 0.054, "abbe_number": 31, "onset_of_direct_absorption_at_1_per_μm_eV": 4.07, "onset_above_band_gap_eV": 0.06, "onset_of_direct_absorption_at_10_per_μm_eV": 4.48, "direct_absorption_at_589_nm_per_μm": 0, "efficiency_of_an_ideal_solar_cell_0.5_μm_thick_by_direct_absorption_percent": 0.0}, "ground_state": {"method": "r²SCAN+rVV10", "program": "dft", "energy_above_hull_meV_per_atom": 77, "magnetic_order": "none"}, "notes_on_the_results": {"notes": ["Every transition is moved up by 1.41 eV, which makes the least direct gap 4.00 eV, as in HSE06. That is also its band gap.", "The transition across r²SCAN+rVV10's least direct gap, at Γ, is weak: its Kane energy 2|p|²/m is 0.39 eV, as a mean over polarisations. That is summed over the 2 transitions within about 0.03 eV of the lowest. The first transition at that point whose mean Kane energy is 1 eV or more lies 0.84 eV higher.", "Some polarisation reaches 1 per μm at 4.01 eV, and at 4.19 eV all of them do, a spread of 0.18 eV. The first polarisation lies at 13° from c and the last along b, 90° apart.", "Up to 11 eV, the mean ε₂, smoothed, has peaks of 1.1 at 4.7 eV, 1.4 at 6.3 eV and 3.7 at 9.9 eV."]}, "run_times": {"this_property": ["HSE06 single point with band energies (60 atoms, 18 k-points, bands at 7 k-points): 57 s on 32 vCPUs (AMD EPYC).", "r²SCAN+rVV10 single point with independent-particle optics, 2 runs (60 atoms, 30 k-points): 34 s (1 k-point for the optics, 86 empty bands) and 8.2 min (152 empty bands) on 16 vCPUs (AMD EPYC).", "Together these used 2.8 vCPU-hours."]}}